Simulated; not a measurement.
{"material": "amorphous Si₀.₉Nb₀.₁O₂.₀₅ on 4H-SiC", "family": "amorphous insulators on GaN and silicon carbide", "design": {"channel": "4H-SiC", "host": "Si", "guest": "Nb", "share": 0.1, "nitrogen": 0}, "what": "one cell of amorphous Si₀.₉Nb₀.₁O₂.₀₅", "formula": "Nb4O76Si33", "method": "Quenched from the melt with the learned potential PET-MAD, which also gave the vibrations, and relaxed with its cell in r²SCAN (our DFT code). The gap with vibrations is from one snapshot, so its difference from the gap at rest is noisy. A gap is at Γ. It passes over one filled level for every 20 anions, and up to as many empty ones that are spread over fewer than ten atoms. The optical permittivity is from r²SCAN in VASP.", "check_against_measurements": {"summary": "Barriers for holes were compared with 18 photoemission values from three groups, mostly of simple oxides on GaN. A change of insulator within one group's values was 0.63 eV off, against 1.03 eV for predicting no change, but among the metal oxides alone it was hardly better than predicting no change. Barriers for electrons failed the same check (1.6 eV off, no better than no change), and oxynitrides, the interface's own dipole and the other properties are unchecked.", "properties": {"barrier for holes": {"bar": "missed, with an error in a change of 0.63 eV, where 0.5 was allowed and predicting no change gives 1.03", "least_change_taken_as_resolved": "0.65 eV"}}, "failed": {"barrier for electrons": "an error in a change of 1.63 eV, against a bar of 0.50 and 1.60 for predicting no change"}}, "known_limit": "Against 12 measured cases on GaN and SiC, ten of this method's conduction edges were within about 0.8 eV, as often high as low. MgO's was about 3 eV too low, and that of an oxide of Al and Ti 1.5 eV too high. So a change in the barrier for electrons between insulators was no better than predicting none.", "caveats": ["By our own rule, a cell is partly crystallised if its cations' strongest Bragg peak is over half a perfect crystal's. Glassy ones have 0.15 to 0.4 of it, and some lie between.", "The hybrid's gaps of these glasses can miss those of real films by about 2 eV either way. Silica's is 9.9 eV against a measured 8.9 (Afanas'ev and Stesmans, 2000), and MgO's barriers on GaN are 2.3 eV for holes and 0.1 for electrons, against a measured 1.2 and 2.8 (Supardan and colleagues, 2019)."], "quench_ps": 13.8, "partly_crystallised": false, "density_g_cm3": 2.236, "optical_permittivity_zz": 2.163, "gap_ev": {"r2scan": 4.826, "hse06": 6.043, "dielectric_dependent_pbe0": 9.002, "dielectric_dependent_pbe0_with_vibrations": 8.492}, "cations": {"Nb": {"anions_around": 4.75, "median_bond_angstrom": 1.919}, "Si": {"anions_around": 4.0, "median_bond_angstrom": 1.625}}, "largest_force_left_ev_angstrom": 0.053, "structure_from_learned_potential": {"lattice_angstrom": [[12.229, 0.0, 0.0], [0.0, 12.229, 0.0], [0.0, 0.0, 12.229]], "sites_fractional": [["O", 0.0484, 0.6852, 0.3963], ["O", 0.9404, 0.1342, 0.1736], ["O", 0.8936, 0.4599, 0.3345], ["Si", 0.9336, 0.9282, 0.7993], ["Si", 0.5673, 0.0894, 0.662], ["O", 0.1456, 0.2334, 0.8247], ["O", 0.8861, 0.6617, 0.5978], ["Si", 0.3733, 0.6972, 0.0066], ["Si", 0.4508, 0.3718, 0.1316], ["O", 0.3302, 0.4301, 0.1336], ["Si", 0.157, 0.3644, 0.8345], ["O", 0.4945, 0.7474, 0.0109], ["O", 0.3758, 0.7873, 0.6685], ["Si", 0.7664, 0.4903, 0.3545], ["Si", 0.6604, 0.9553, 0.2287], ["Si", 0.7681, 0.2657, 0.4181], ["Si", 0.2777, 0.8134, 0.5817], ["O", 0.3571, 0.5686, 0.9763], ["Si", 0.7991, 0.7009, 0.5014], ["O", 0.4704, 0.4102, 0.7232], ["O", 0.8665, 0.0421, 0.8106], ["O", 0.2799, 0.5117, 0.5383], ["Si", 0.5949, 0.5451, 0.1985], ["Si", 0.2552, 0.1415, 0.2569], ["O", 0.1875, 0.7818, 0.2666], ["O", 0.4929, 0.591, 0.5337], ["O", 0.6006, 0.0146, 0.3333], ["Nb", 0.4067, 0.5585, 0.4122], ["O", 0.2446, 0.3915, 0.9324], ["O", 0.292, 0.6041, 0.7415], ["O", 0.8487, 0.8048, 0.4359], ["O", 0.0281, 0.2878, 0.3087], ["O", 0.6767, 0.5228, 0.6819], ["O", 0.2451, 0.0477, 0.7614], ["O", 0.4832, 0.0755, 0.9951], ["Si", 0.7364, 0.0294, 0.8093], ["Si", 0.8339, 0.1038, 0.2449], ["O", 0.1817, 0.8547, 0.6647], ["O", 0.2867, 0.1403, 0.9547], ["O", 0.4316, 0.2702, 0.0507], ["O", 0.1522, 0.5316, 0.062], ["O", 0.5327, 0.2464, 0.8598], ["Si", 0.0321, 0.2279, 0.1914], ["O", 0.3017, 0.9175, 0.5008], ["O", 0.2264, 0.0572, 0.3551], ["O", 0.6954, 0.0715, 0.6905], ["O", 0.899, 0.8561, 0.9085], ["O", 0.5823, 0.89, 0.1442], ["Si", 0.0772, 0.8022, 0.3364], ["Si", 0.4219, 0.2884, 0.3531], ["O", 0.3447, 0.1016, 0.1648], ["O", 0.97, 0.8365, 0.2659], ["O", 0.2471, 0.5784, 0.3285], ["O", 0.491, 0.3187, 0.2448], ["O", 0.7041, 0.9018, 0.833], ["O", 0.508, 0.0503, 0.7773], ["O", 0.7359, 0.0503, 0.1724], ["Nb", 0.0196, 0.4551, 0.0224], ["Si", 0.1931, 0.9845, 0.4605], ["O", 0.8897, 0.2937, 0.4703], ["Nb", 0.5393, 0.5434, 0.679], ["O", 0.33, 0.7545, 0.8916], ["O", 0.7167, 0.7532, 0.5962], ["Si", 0.1541, 0.981, 0.6921], ["O", 0.712, 0.7753, 0.0076], ["O", 0.1493, 0.1693, 0.1836], ["O", 0.8924, 0.8533, 0.6971], ["O", 0.4949, 0.6544, 0.7802], ["O", 0.5457, 0.0334, 0.544], ["O", 0.2392, 0.7137, 0.5064], ["O", 0.7553, 0.6033, 0.4243], ["Si", 0.7737, 0.8065, 0.896], ["Si", 0.2875, 0.6951, 0.2601], ["Si", 0.2574, 0.1607, 0.8269], ["Si", 0.9714, 0.37, 0.3944], ["O", 0.0666, 0.4455, 0.4474], ["O", 0.5157, 0.5366, 0.3053], ["Si", 0.2714, 0.4816, 0.0265], ["Si", 0.3712, 0.7065, 0.7737], ["O", 0.3454, 0.2367, 0.7631], ["Si", 0.225, 0.5264, 0.6605], ["O", 0.7136, 0.5029, 0.2352], ["Si", 0.3828, 0.1467, 0.0453], ["O", 0.3005, 0.2498, 0.3169], ["O", 0.1093, 0.5809, 0.6196], ["O", 0.6783, 0.0987, 0.906], ["Si", 0.549, 0.1169, 0.8888], ["O", 0.0547, 0.971, 0.778], ["O", 0.1435, 0.0424, 0.5716], ["Si", 0.4688, 0.2805, 0.7482], ["O", 0.7451, 0.8581, 0.2636], ["O", 0.396, 0.704, 0.3354], ["O", 0.5296, 0.2172, 0.6483], ["O", 0.7834, 0.7056, 0.808], ["O", 0.0417, 0.4205, 0.8713], ["O", 0.0154, 0.3202, 0.0983], ["O", 0.4086, 0.3995, 0.4221], ["Si", 0.6018, 0.7727, 0.0825], ["O", 0.318, 0.7033, 0.1289], ["O", 0.0982, 0.8999, 0.4221], ["O", 0.4837, 0.1855, 0.4074], ["Si", 0.5808, 0.1002, 0.434], ["Si", 0.82, 0.7415, 0.6854], ["Nb", 0.1392, 0.5839, 0.4679], ["O", 0.9061, 0.5335, 0.0407], ["O", 0.7082, 0.3852, 0.4143], ["O", 0.5414, 0.4663, 0.1042], ["O", 0.6894, 0.1724, 0.4692], ["O", 0.7924, 0.2186, 0.2959], ["O", 0.1988, 0.4129, 0.7199], ["O", 0.8664, 0.0123, 0.3386], ["O", 0.6099, 0.6707, 0.165], ["Si", 0.8591, 0.8784, 0.3272]]}, "structure_after_r2scan": {"lattice_angstrom": [[12.805, -0.363, 0.239], [-0.363, 12.252, 0.012], [0.239, 0.012, 11.918]], "sites_fractional": [["O", 0.0342, 0.685, 0.4015], ["O", 0.9532, 0.1387, 0.1708], ["O", 0.888, 0.4559, 0.3165], ["Si", 0.9239, 0.9422, 0.7976], ["Si", 0.5685, 0.0909, 0.6627], ["O", 0.1639, 0.2282, 0.8324], ["O", 0.8869, 0.6646, 0.5978], ["Si", 0.3735, 0.7011, 0.0087], ["Si", 0.4518, 0.371, 0.1314], ["O", 0.3401, 0.4303, 0.1379], ["Si", 0.18, 0.3597, 0.8322], ["O", 0.4872, 0.7637, 0.0141], ["O", 0.354, 0.7916, 0.6651], ["Si", 0.7682, 0.4895, 0.3391], ["Si", 0.6754, 0.9518, 0.229], ["Si", 0.7625, 0.2663, 0.4108], ["Si", 0.2565, 0.817, 0.5868], ["O", 0.375, 0.5714, 0.9794], ["Si", 0.8067, 0.6958, 0.4977], ["O", 0.4772, 0.4079, 0.7352], ["O", 0.858, 0.0517, 0.7985], ["O", 0.2795, 0.5176, 0.5197], ["Si", 0.5963, 0.5452, 0.1954], ["Si", 0.2502, 0.1473, 0.2636], ["O", 0.1843, 0.7821, 0.2718], ["O", 0.4954, 0.5876, 0.5397], ["O", 0.6137, 0.0105, 0.3335], ["Nb", 0.4158, 0.5419, 0.4222], ["O", 0.2642, 0.3915, 0.9294], ["O", 0.301, 0.5946, 0.7331], ["O", 0.8547, 0.8006, 0.4278], ["O", 0.0199, 0.291, 0.3175], ["O", 0.6648, 0.5435, 0.6948], ["O", 0.2405, 0.0431, 0.763], ["O", 0.4827, 0.0778, 0.0056], ["Si", 0.7325, 0.0341, 0.8036], ["Si", 0.8469, 0.1018, 0.2409], ["O", 0.1663, 0.8557, 0.6763], ["O", 0.2931, 0.1267, 0.9578], ["O", 0.4265, 0.2713, 0.0479], ["O", 0.1767, 0.5315, 0.0612], ["O", 0.5403, 0.2439, 0.8637], ["Si", 0.0398, 0.2364, 0.1963], ["O", 0.2821, 0.921, 0.5018], ["O", 0.2093, 0.0569, 0.3548], ["O", 0.6912, 0.0782, 0.6863], ["O", 0.8822, 0.8737, 0.9113], ["O", 0.5911, 0.8907, 0.1504], ["Si", 0.0713, 0.7994, 0.3357], ["Si", 0.4269, 0.2776, 0.3612], ["O", 0.3355, 0.1041, 0.1708], ["O", 0.9761, 0.8355, 0.2576], ["O", 0.1965, 0.5761, 0.3132], ["O", 0.4865, 0.3168, 0.2454], ["O", 0.7023, 0.9041, 0.8243], ["O", 0.5104, 0.0481, 0.7821], ["O", 0.7535, 0.0456, 0.1672], ["Nb", 0.0457, 0.4613, 0.0188], ["Si", 0.1791, 0.9827, 0.4633], ["O", 0.8706, 0.304, 0.4728], ["Nb", 0.5334, 0.5498, 0.6916], ["O", 0.3259, 0.7495, 0.893], ["O", 0.7273, 0.7509, 0.5925], ["Si", 0.1443, 0.9826, 0.6998], ["O", 0.6993, 0.7776, 0.0036], ["O", 0.1549, 0.1895, 0.194], ["O", 0.8934, 0.8614, 0.6936], ["O", 0.4867, 0.6735, 0.7736], ["O", 0.5429, 0.0299, 0.546], ["O", 0.214, 0.7183, 0.5101], ["O", 0.7647, 0.5948, 0.4226], ["Si", 0.7655, 0.8147, 0.893], ["Si", 0.266, 0.6833, 0.2613], ["Si", 0.2651, 0.154, 0.8303], ["Si", 0.9564, 0.3762, 0.3926], ["O", 0.0402, 0.4549, 0.4543], ["O", 0.5225, 0.5329, 0.3092], ["Si", 0.2882, 0.4801, 0.0274], ["Si", 0.365, 0.7077, 0.7687], ["O", 0.3588, 0.2266, 0.7671], ["Si", 0.2309, 0.5182, 0.6505], ["O", 0.7142, 0.5177, 0.2235], ["Si", 0.3823, 0.1445, 0.0486], ["O", 0.3064, 0.2441, 0.3349], ["O", 0.1178, 0.561, 0.6259], ["O", 0.6743, 0.096, 0.9072], ["Si", 0.5516, 0.1153, 0.8945], ["O", 0.0442, 0.9835, 0.7858], ["O", 0.1339, 0.0416, 0.5771], ["Si", 0.4775, 0.2772, 0.7537], ["O", 0.7544, 0.8562, 0.2591], ["O", 0.3675, 0.6677, 0.3413], ["O", 0.5361, 0.2176, 0.6489], ["O", 0.7823, 0.712, 0.8088], ["O", 0.0724, 0.4184, 0.8663], ["O", 0.0313, 0.3292, 0.1018], ["O", 0.4218, 0.3848, 0.4404], ["Si", 0.5935, 0.7765, 0.0818], ["O", 0.3124, 0.7034, 0.1316], ["O", 0.0871, 0.8957, 0.4267], ["O", 0.4866, 0.1722, 0.4002], ["Si", 0.5806, 0.0958, 0.4312], ["Si", 0.8229, 0.7464, 0.6829], ["Nb", 0.1259, 0.588, 0.4638], ["O", 0.9436, 0.5434, 0.0351], ["O", 0.705, 0.3801, 0.3921], ["O", 0.5461, 0.4627, 0.101], ["O", 0.6807, 0.1756, 0.4666], ["O", 0.8011, 0.2113, 0.2936], ["O", 0.2227, 0.3995, 0.709], ["O", 0.8762, 0.009, 0.3328], ["O", 0.5956, 0.671, 0.1608], ["Si", 0.8671, 0.8756, 0.3176]]}, "run_times": ["r²SCAN and HSE06 on the channel's crystal in our DFT code (8 atoms): 8 s on 16 vCPUs (Intel Xeon).", "melt, quench and vibrations of the glass with PET-MAD, 6 runs (113 atoms): 2,603 to 3,051 s each on 4 vCPUs (AMD EPYC).", "r²SCAN relaxation of the glass in our DFT code, 6 runs (113 atoms): 96 to 999 s each on 16 vCPUs (AMD EPYC, Intel Xeon).", "levels of the glass in our DFT code, once with HSE06 and twice with dielectric-dependent PBE0, 6 runs (113 atoms): 192 to 512 s each on 16 vCPUs (AMD EPYC, Intel Xeon).", "melt and quench of the insulator on the channel with PET-MAD, 10 runs (287 atoms): 746 to 1,639 s each on 16 vCPUs (AMD EPYC, Intel Xeon).", "r²SCAN relaxation of the stack in our DFT code, 10 runs (383 atoms): 158 to 807 s each on 16 vCPUs (AMD EPYC, Intel Xeon)."]}